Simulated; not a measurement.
{"formula": "Zn3MoN4", "space_group": "Pmn2_1", "property": "vacancy", "of": {"defect": "Zn vacancy", "site": ["Zn", "2a", 0, 0.1669, 0], "charge": 0}, "method": {"name": "r²SCAN supercell, relaxed in a fixed cell", "program": "dft", "known_error": "In 25 pure metals the vacancy's energy was 0.3 eV from the measured one on average and up to 1.1 eV off, and five vacancies other than O's in compounds with a gap were 0.2 to 1.1 eV too low; no alloy or metallic compound was checked, and of magnetic compounds only two oxides, whose O vacancies were 0.3 and 0.9 eV too high."}, "notes": ["It is in a supercell of 64 atoms that repeats every 10.1 Å.", "In the compound the chemical potential of Zn is at most its element's, and wherever it is lower, the vacancy costs less by as much.", "Only the neutral defect was calculated, though in a crystal with a gap a charged one may cost less.", "An element's sites are numbered in the order in which the structure lists them.", "The remaining notes are on the crystal's structure and ground state.", "The gap in r²SCAN is typically 20 to 30% too narrow, by our tests."], "caution": "Some of these results are doubtful; see the notes after them.", "structure": {"cell": {"a": 6.499, "b": 5.622, "c": 5.297}, "sites": [["Zn", "2a", 0, 0.1669, 0], ["Zn", "4b", 0.2486, 0.3323, 0.4989], ["Mo", "2a", 0, 0.8299, 0.5001], ["N", "2a", 0, 0.1429, 0.6163], ["N", "2a", 0, 0.8289, 0.1505], ["N", "4b", 0.2368, 0.6735, 0.6158]], "relaxed_in": "r²SCAN", "starting_structure": "a calculated one from the Materials Project"}, "values": {"formation_energy_with_its_atom_put_in_its_element_eV": 4.79, "the_same_with_no_atom_moved_eV": 5.55, "element_as": "hcp Zn (space group P6_3/mmc)", "change_of_net_moment_muB": null}, "ground_state": {"method": "r²SCAN", "program": "dft", "energy_above_hull_meV_per_atom": 0, "magnetic_order": "none"}, "notes_on_the_results": {"notes": ["Of the sites that DFT relaxed, the cheapest is Zn1.", "Relaxing moves the nearest atoms: 4 N by 0.21 Å outwards on average.", "It has no moment. A state with 1.8 μB lies 0.07 eV lower in this cell. It was set aside, since it lies higher once each has its estimated correction for band filling. That estimate is rough for such a vacancy, so its moment is unsure. The crystal's gap in r²SCAN is 2.46 eV, and the vacancy leaves 2.0 holes in the valence band or near it. Electrons or holes crowd the band of so small a cell, and an estimate of that, 0.15 eV, has been taken off the energy. Even so, the vacancy's energy can lie 0.5 eV from a lone one's.", "Many real oxides, nitrides and halides trap a hole on one or two anions beside a cation's vacancy, and a functional without exact exchange tends to spread it. So such a vacancy's empty levels may lie much deeper in the gap, and nothing here shows that it is a shallow acceptor.", "A learned potential (PET-OMat) gave DFT its first guesses, and found no other low minimum by pushing the atoms around this vacancy. Eight further starting structures for DFT had a new bond between two of the vacancy's anions. Those gave no clearly lower form. Also relaxed: Zn2 from its first guess, 0.09 eV higher (its largest move is N's 0.20 Å); Zn2 from a starting structure with bonded anions, 0.79 eV higher (its largest move is N's 1.01 Å, its shortest new contact is N–N at 1.39 Å and its highest filled level lies about 0.6 eV above the valence band); Zn1 from a starting structure with bonded anions, 0.91 eV higher (its largest move is N's 1.01 Å, its shortest new contact is N–N at 1.40 Å and its highest filled level lies about 0.6 eV above the valence band); Zn2 from a starting structure with bonded anions, 1.31 eV higher; Zn1 from a starting structure with bonded anions, 1.32 eV higher; Zn2 from a starting structure with bonded anions, 1.37 eV higher; Zn1 from a starting structure with bonded anions, 1.68 eV higher."]}, "run_times": {"this_property": ["The learned potential PET-OMat, relaxations of a supercell with a vacancy (63 atoms, 2 defect positions): 58 s on 16 vCPUs (AMD EPYC).", "r²SCAN relaxation in a fixed cell, 14 runs (2×2×2 k-mesh): from 18 s (63 atoms, 5 steps) to 72 s (63 atoms, spin-polarised, 8 steps) on 16 vCPUs (AMD EPYC), summing to 7.5 min.", "r²SCAN single point, 22 runs (63 atoms): from 18 s (2×2×2 k-mesh, spin-polarised) to 36 s (3×3×3 k-mesh) on 16 vCPUs (AMD EPYC), summing to 9.5 min.", "r²SCAN single point, 4 runs: from 9 s (16 atoms, 32 k-points) to 87 s (63 atoms, 2×2×2 k-mesh) on 4 vCPUs (Intel Xeon), summing to 2.4 min.", "Together these used 4.9 vCPU-hours.", "Its runs, timed or not, include those on the perfect crystal, but not any shared ones behind its element's energy."]}}